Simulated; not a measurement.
{"formula": "ErNi2B2C", "space_group": "I4/mmm", "property": "relaxed structure and formation energy", "method": {"name": "r²SCAN", "program": "our DFT code", "known_error": "On compounds of trivalent lanthanides with 4f in the core in our tests, it missed measured volumes by 1.5% and five formation enthalpies by 0.1 eV per atom on average. Its competing phases and elements may have used one too. Put on one zero, their energies agreed within 0.13 meV per atom in nine of ten, but about one magnetic run in fifty ended in another state."}, "notes": ["A learned potential took the relaxation's first steps, and DFT finished it. No distortion of lower symmetry was looked for, except any that an order of spins or orbitals brings, so the crystal may be unstable against one.", "The hull is built from a list of measured and predicted phases of these elements, in the same method. Most of those were relaxed by a learned potential and then loosely by DFT, which in a few left the potential's cell as it was.", "The states at the Fermi level are averaged over about 0.1 eV.", "Our list of phases has no other structure of this formula, so none was compared.", "Er is calculated as trivalent, with its 4f electrons held in the core, so their moment and levels are left out. Its PAW file is pslibrary's, regenerated with an added f projector that was set by agreement with VASP.", "Holding 4f in the core leaves false steps in formation energy from one lanthanide to the next. The energy above the hull mostly cancels these steps. A frozen 4f shell overstates the lanthanides' contraction. In our r²SCAN tests against measured cells, insulators' volumes were typically 2% too large with Pr or Nd and 1 to 2% too small with Dy to Tm, against 0.5% too large with Y, La or Lu."], "values": {"formation_energy_eV_per_atom": -0.583, "energy_above_hull_meV_per_atom": 0, "band_gap_eV": 0.0, "states_at_fermi_level_per_eV_per_atom": 0.55, "unenhanced_sommerfeld_coefficient_mJ_per_K2_per_mol_of_atoms": 1.3, "density_g_per_cm3": 8.34, "volume_Å3_per_atom": 10.56, "magnetic_order_without_4f_moments": "none", "dimensions_of_bonding": 3, "is_polar": false, "nearest_neighbours_Å": {"B–C": 1.49, "Ni–B": 2.07, "Er–C": 2.46}, "neighbours": {"Er": "4 C at 2.46 Å, 8 B at 2.88 Å, 8 Ni at 3.14 Å and 4 Er at 3.48 Å", "Ni": "4 B at 2.07 Å, 4 Ni at 2.46 Å and 4 Er at 3.14 Å [NiB₄ tetrahedron, angles 107 to 114°]", "B": "1 C at 1.49 Å and 4 Ni at 2.07 Å", "C": "2 B at 1.49 Å (180° apart) and 4 Er at 2.46 Å"}, "lowest_mixture_of_other_formulas": [{"formula": "ErNiBC", "space_group": "P4/nmm", "share_of_atoms": 0.41, "formation_energy_eV_per_atom": -0.652, "structure_is_from": "the Materials Project"}, {"formula": "Er2Ni3B6", "space_group": "Cmmm", "share_of_atoms": 0.282, "formation_energy_eV_per_atom": -0.646, "structure_is_from": "the Materials Project"}, {"formula": "ErNi12B6", "space_group": "R-3m", "share_of_atoms": 0.244, "formation_energy_eV_per_atom": -0.397, "structure_is_by_analogy": true}, {"formula": "C", "share_of_atoms": 0.064}], "energy_above_that_mixture_meV_per_atom": -37}, "measured": ["The measured magnetic order of its Er atoms is antiferromagnetic, k = (11/20, 0, 0), with weak ferromagnetism, down to about 1.7 K, by resonant magnetic x-ray scattering, on a single crystal (Detlefs et al., arXiv:cond-mat/0306742, 2003). The calculation holds the 4f electrons of Er in the core, and so leaves out their moments.", "The measured ordered moment of its Er atoms is 7.19 ± 0.1 μB, taking the spin-density wave as square, at 1.5 K, by neutron diffraction, on a polycrystal (Lynn et al., Physical Review B, 1997). The calculation holds the 4f electrons of Er in the core, and so leaves out their moments.", "The measured Néel temperature of its Er atoms is 6 K, by neutron diffraction (Choi et al., Physical Review Letters, 2001). The calculation holds the 4f electrons of Er in the core, and so leaves out their moments.", "The measured direction of the moments of its Er atoms is along a, by neutron diffraction (quoted by Detlefs et al., arXiv:cond-mat/0306742, 2003). The calculation holds the 4f electrons of Er in the core, and so leaves out their moments.", "The measured resistivity is 47.8 μΩ cm, in the basal plane, at 295 K, by in-plane resistance measurement, on a single crystal (Bhatnagar et al., Physical Review B, 1997).", "The measured superconducting critical temperature is 10.5 K (quoted by Detlefs et al., arXiv:cond-mat/0306742, 2003).", "A real order can be non-collinear, or repeat over a longer distance than any of the few arrangements that are calculated.", "An ordered moment that is measured by neutrons includes the orbital part, and in an antiferromagnet is lowered by zero-point fluctuations of the spins, while a calculated one is the spin within a sphere.", "Measured: band gap 0 eV (LuNi2B2C type, a metal, no gap)."], "structure": {"cell": {"a": 3.481, "c": 10.459}, "sites": [["Er", "2a", 0, 0, 0], ["Ni", "4d", 0, 0.5, 0.25], ["B", "4e", 0, 0, 0.3577], ["C", "2b", 0, 0, 0.5]], "relaxed_in": "r²SCAN", "before_relaxation": {"source": "a calculated one from the Materials Project", "space_group": "I4/mmm", "cell": {"a": 3.512, "c": 10.434}, "sites": [["Er", "2a", 0, 0, 0], ["Ni", "4d", 0, 0.5, 0.25], ["B", "4e", 0, 0, 0.3572], ["C", "2b", 0, 0, 0.5]]}}, "notes_on_the_results": {"notes": ["The formation energy is relative to hcp Er (taken without spin, though weak 5d moments would lower it by about 20 meV per atom), ferromagnetic fcc Ni, α-rhombohedral B and graphite.", "The relaxed crystal is itself among the listed phases, one from the Materials Project, and the Materials Project or the COD lists a sample in its space group.", "No lower state came from starting with parallel or opposed spins."]}, "run_times": {"relaxation_and_ground_state": ["The learned potential PET-OMat, first guess at the structure, which DFT may not use (6 atoms): 11 s on 4 vCPUs (AMD EPYC).", "Our DFT code, r²SCAN single point, 11 runs: from 5 s (6 atoms, 147 k-points, spin-polarised) to 19 s (12 atoms, 256 k-points, spin-polarised, light settings) on 4 vCPUs, summing to 2.1 min.", "Our DFT code, r²SCAN relaxation (6 atoms, 576 k-points, 5 steps): 15 s on 4 vCPUs (AMD EPYC).", "Our DFT code, r²SCAN single point with band energies (6 atoms, 800 k-points, bands at 278 k-points): 12 s on 4 vCPUs (AMD EPYC).", "Together these used 11 vCPU-minutes."]}}